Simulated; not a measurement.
{"formula": "Lu3Ga5", "space_group": "Pnma", "property": "electric field gradients and quadrupole couplings", "method": {"name": "r²SCAN", "program": "our DFT code", "known_error": "In our tests on 74 crystals, 83 quadrupole couplings of various elements lay typically 10% from the measured ones, and within 25% four times in five, though small ones can be far off."}, "notes": ["The gradients are for atoms at rest. Vzz is the tensor's principal value of largest size. A coupling is the size of eQVzz/h, for the isotope's tabulated quadrupole moment Q (Stone, IAEA, INDC(NDS)-0833, 2021). A site's number counts its element's sites in the structure's order.", "Spin–orbit coupling is left out, which can move the gradients at and beside Lu. In our tests it moved some heavy elements' by next to nothing, and Bi's in Bi₂Se₃ by over half."], "caution": "Some of these results are doubtful; see the notes after them.", "values": {"sites": {"Lu1": {"Vzz_1e21_V_per_m2": 4.12, "asymmetry": 0.09, "isotope": "175Lu", "quadrupole_coupling_size_MHz": 348, "highest_NQR_line_MHz": 74.5}, "Lu2": {"Vzz_1e21_V_per_m2": -4.75, "asymmetry": 0.63, "isotope": "175Lu", "quadrupole_coupling_size_MHz": 401, "highest_NQR_line_MHz": 82.2}, "Ga1": {"Vzz_1e21_V_per_m2": 7.58, "asymmetry": 0.45, "Vzz_axis": "along a (towards a neighbouring Ga)", "isotope": "69Ga", "quadrupole_coupling_size_MHz": 31.3, "highest_NQR_line_MHz": 16.2}, "Ga2": {"Vzz_1e21_V_per_m2": 4.77, "asymmetry": 0.92, "Vzz_axis": "at 79° to its shortest bond (to Ga)", "isotope": "69Ga", "quadrupole_coupling_size_MHz": 19.7, "highest_NQR_line_MHz": 11.2}, "Ga3": {"Vzz_1e21_V_per_m2": 1.93, "asymmetry": 0.11, "Vzz_axis": "at 24° to its shortest bond (to Ga)", "isotope": "69Ga", "quadrupole_coupling_size_MHz": 7.99, "highest_NQR_line_MHz": 4.01}, "Ga4": {"Vzz_1e21_V_per_m2": 3.83, "asymmetry": 0.8, "Vzz_axis": "towards a neighbouring Ga", "isotope": "69Ga", "quadrupole_coupling_size_MHz": 15.8, "highest_NQR_line_MHz": 8.71}}}, "structure": {"cell": {"a": 11.146, "b": 9.435, "c": 5.963}, "sites": [["Lu", "4c", 0.075, 0.25, 0.1515], ["Lu", "8d", 0.148, 0.511, 0.6091], ["Ga", "4c", 0.0061, 0.25, 0.6242], ["Ga", "4c", 0.251, 0.25, 0.8235], ["Ga", "4c", 0.2995, 0.25, 0.3959], ["Ga", "8d", 0.0906, 0.5527, 0.1262]], "relaxed_in": "r²SCAN", "starting_structure": "a calculated one from the Materials Project"}, "ground_state": {"method": "r²SCAN", "program": "our DFT code", "energy_above_hull_meV_per_atom": 0, "magnetic_order": "none"}, "notes_on_the_results": {"notes": ["By Löwdin's projections, Ga1's p orbital along the axis of Vzz holds 0.62 electrons, and the two across it 0.81 each on average; Ga2's p orbital along the axis of Vzz holds 0.64 electrons, and the two across it 0.75 each on average; Ga4's p orbital along the axis of Vzz holds 0.68 electrons, and the two across it 0.80 each on average. These counts move charge from anions to cations, so they compare only between sites with like neighbours, and to about 0.03 electron. In our tests an imbalance of under 0.2 electron followed the gradient poorly.", "At Lu1 and Lu2, a coarser mesh of k-points may change the gradient by up to a quarter, or by 0.04 × 10²¹ V/m² where it is small.", "Where the asymmetry is near 1, Vzz's sign and axis say little.", "The remaining notes are on the crystal's structure and ground state.", "An estimate puts this formula's other structure higher. It rests on a stored DFT result in VASP's r²SCAN, shifted by a fit to the scale of our DFT code's r²SCAN. Only the shift depends on a structure that a learned potential relaxed."]}, "run_times": {"this_property": ["Our DFT code, r²SCAN single point with electric field gradients, 2 runs (32 atoms): 28 s (90 k-points) and 57 s (168 k-points) on 16 vCPUs (AMD EPYC).", "Our DFT code, r²SCAN single point (32 atoms, 144 k-points): 2.8 min on 16 vCPUs (Intel Xeon).", "Together these used 67 vCPU-minutes."]}}